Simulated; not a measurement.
{"formula": "YMnAl4", "space_group": "Pmma", "property": "magnetic moments under pressure", "method": {"name": "r²SCAN, from cells of slightly less and more volume with the shape and atoms relaxed, at 0 K", "program": "dft", "known_error": "In our tests of r²SCAN on three strongly magnetic metals, the net moment's fall with pressure was within 12% of the measured one in two of them, but three times too small in YFe₂, and in 29 crystals whose d ln m/d ln V was 1 or more, another meta-GGA found no magnetic order in half, and typically differed by a factor of two in the rest."}, "notes": ["The remaining notes are on the crystal's structure and ground state.", "r²SCAN can give a metal moments that are too large, or that the real one lacks, and can choose the wrong order."], "values": {"log_moment_slope_with_log_volume": 1.73, "hydrostatic_bulk_modulus_GPa": 89.0}, "structure": {"cell": {"a": 7.719, "b": 4.016, "c": 6.835}, "sites": [["Y", "2e", 0.25, 0, 0.3754], ["Mn", "2e", 0.25, 0, 0.8022], ["Al", "2a", 0, 0, 0], ["Al", "2f", 0.25, 0.5, 0.0399], ["Al", "4j", 0.0663, 0.5, 0.6914]], "relaxed_in": "r²SCAN", "starting_structure": "a calculated one from the Alexandria database"}, "ground_state": {"method": "r²SCAN", "program": "dft", "energy_above_hull_meV_per_atom": 69, "magnetic_order": "ferromagnetic"}, "notes_on_the_results": {"notes": ["With 2% less and more volume (steps of 0.02 in ln V), and the shape and atoms relaxed, in the same magnetic order, the pressure changes by +1.86 and −1.70 GPa, which is a bulk modulus of 89.0 GPa. Each 1% of volume changes a by 0.34%, b by 0.31% and c by 0.35%.", "The integral of the spin density's size, which is 0.52 μB per atom, changes by −3.38% when squeezed and by +3.52% when stretched, so d ln m/d ln V is 1.73. The net moment changes by −0.008 and +0.010 μB per formula unit."]}, "run_times": {"this_property": ["r²SCAN relaxation in a fixed cell, 8 runs (12 atoms, 450 k-points, spin-polarised): from 24 s (2 steps) to 52 s (4 steps) on 16 vCPUs (Intel Xeon), summing to 4.7 min."]}}